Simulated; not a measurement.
{"formula": "Cs3Cd2Cl7", "space_group": "I4/mmm", "property": "orbital make-up of the electronic states", "method": {"name": "r²SCAN+rVV10, with Löwdin's projections of the states", "program": "our DFT code", "known_error": "In our tests on 61 crystals, our DFT code and VASP agreed within 0.05 eV on a centre and 1 point on a share nine times in ten, but another choice of orbitals often changes a share by 10 to 60% of itself, and typically moves a centre by 0.1 eV, or by 0.3 for an early metal's d and 0.7 for a metal's p."}, "notes": ["Our DFT code projects the states on free atoms' orbitals, made orthogonal by Löwdin's method, and our own script averages over energy, so counts and shares are approximate.", "A shell's centre is the mean energy of the middle 80% of its filled states, over all its element's atoms, and its marks are the means around their 10% and 90% points. Its count includes its share of the bonds, so a formally empty shell has one too.", "In our tests against measurement (in arXiv:1505.05245 and arXiv:2007.11150), r²SCAN put the d states of Zn and Cd 1.6 to 3.2 eV too high.", "Energies are from the valence-band top, and states are counted down to −17 eV. A shell may have gaps between its marks, so its centre is a mean and needn't be a level. Weight in a distant band can pull a mark far out, and the centre too.", "The shares of the highest filled and the lowest empty state are means over any states that are degenerate with them. Those within 0.3 eV can differ, since a flatter band nearby can outweigh that state.", "The empty d shell of Cs isn't projected on, so the other atoms' shares take in part of that weight.", "These states are calculated without spin–orbit coupling, which would split Cs 5p.", "The remaining notes are on the crystal's structure and ground state.", "The gap of a halide in r²SCAN+rVV10 is typically 25 to 35% too narrow, by our tests."], "caution": "Some of these results are doubtful; see the notes after them.", "structure": {"cell": {"a": 5.228, "c": 27.181}, "sites": [["Cs", "2a", 0, 0, 0], ["Cs", "4e", 0, 0, 0.1815], ["Cd", "4e", 0, 0, 0.4027], ["Cl", "2b", 0, 0, 0.5], ["Cl", "4e", 0, 0, 0.3079], ["Cl", "8g", 0, 0.5, 0.0936]], "relaxed_in": "r²SCAN+rVV10", "starting_structure": "a calculated one, made by putting other elements into a structure from the Materials Project or the Crystallography Open Database and relaxing it with the learned potential PET-OMat"}, "values": {"filled_shells": {"Cs 5p": {"electrons_per_atom": 6.0, "centre_eV": -5.97, "lower_mark_eV": -6.2, "upper_mark_eV": -5.7}, "Cd 4d": {"electrons_per_atom": 10.0, "centre_eV": -6.6, "lower_mark_eV": -6.9, "upper_mark_eV": -5.9}, "Cl 3p": {"electrons_per_atom": 5.7, "centre_eV": -1.11, "lower_mark_eV": -3.1, "upper_mark_eV": -0.4}}, "shares_within_0.3_eV_of_the_valence_band_top_percent": {"Cl 3p": 94, "Cd 4d": 5, "the rest": 1}, "shares_within_0.3_eV_of_the_conduction_band_bottom_percent": {"Cl 3p": 12, "the rest": 88}, "shares_of_the_highest_filled_state_percent": {"Cl 3p": 89, "Cd 4d": 11}, "shares_of_the_lowest_empty_state_percent": {"Cl 3p": 10, "the rest": 90}}, "ground_state": {"method": "r²SCAN+rVV10", "program": "our DFT code", "energy_above_hull_meV_per_atom": 0, "magnetic_order": "none"}, "notes_on_the_results": {"notes": ["The highest energy at which Cs 5p holds most of the states is −5.71 eV, and the next band begins 1.15 eV above that.", "The rest of the states lies in shells that aren't named, such as most elements' outer s, or in no orbital, as between the atoms. At the conduction-band bottom it is so large that the named shells are a poor description. Most metals' empty p shells aren't projected on, so their neighbours' counts and shares take in part of that weight."]}, "run_times": {"this_property": ["Our DFT code, r²SCAN+rVV10 single point with density of states (12 atoms, 5×5×5 k-mesh, 11×11×11 k-mesh for the density of states): 41 s on 16 vCPUs (Intel Xeon)."]}}